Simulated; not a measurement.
{"formula": "Ca3RhSn3", "space_group": "C2/m", "property": "orbital make-up of the electronic states", "method": {"name": "r²SCAN, with Löwdin's projections of the states", "program": "our DFT code", "known_error": "In our tests on 61 crystals, our DFT code and VASP agreed within 0.05 eV on a centre and 1 point on a share nine times in ten, but another choice of orbitals often changes a share by 10 to 60% of itself, and typically moves a centre by 0.1 eV, or by 0.3 for an early metal's d and 0.7 for a metal's p."}, "notes": ["Our DFT code projects the states on free atoms' orbitals, made orthogonal by Löwdin's method, and our own script averages over energy, so counts and shares are approximate.", "A shell's centre is the mean energy of the middle 80% of its filled states, over all its element's atoms, and its marks are the means around their 10% and 90% points. Its count includes its share of the bonds, so a formally empty shell has one too.", "Energies are from the Fermi level, and states are counted down to −12 eV, or −17 for Sn 5s and Sn 5p. A shell may have gaps between its marks, so its centre is a mean and needn't be a level. Weight in a distant band can pull a mark far out, and the centre too.", "Densities of states are of both spins, and are converged to about 5%, except beside narrow peaks and in dips. Those at the Fermi level are averaged over about 0.1 eV, so beside a steep edge they take in its tail.", "The rest of the states lies in shells that aren't named, such as most elements' outer s, or in no orbital, as between the atoms. Most metals' empty p shells aren't projected on, so their neighbours' counts and shares take in part of that weight.", "The empty d shell of Ca is projected on for the shares, and not for the counts.", "The d shell of Ca is wide enough to take in part of the neighbours' states, so its weight at the Fermi level can be too high.", "These states are calculated without spin–orbit coupling, which would split Sn 5p."], "structure": {"cell": {"a": 11.281, "b": 4.629, "c": 15.22, "beta": 109.41}, "sites": [["Ca", "4i", 0.0233, 0, 0.385], ["Ca", "4i", 0.0976, 0, 0.9185], ["Ca", "4i", 0.2411, 0, 0.2372], ["Rh", "4i", 0.2575, 0, 0.6056], ["Sn", "4i", 0.3461, 0, 0.4601], ["Sn", "4i", 0.3834, 0, 0.9223], ["Sn", "4i", 0.4639, 0, 0.7586]], "relaxed_in": "r²SCAN", "starting_structure": "a calculated one from the Alexandria database"}, "values": {"filled_shells": {"Rh 4d": {"electrons_per_atom": 8.6, "centre_eV": -2.09, "lower_mark_eV": -3.4, "upper_mark_eV": -0.9}, "Sn 5s": {"electrons_per_atom": 1.6, "centre_eV": -7.36, "lower_mark_eV": -9.0, "upper_mark_eV": -3.8}, "Sn 5p": {"electrons_per_atom": 3.4, "centre_eV": -2.17, "lower_mark_eV": -4.6, "upper_mark_eV": -0.5}}, "states_at_the_fermi_level_per_eV_per_atom": 0.45, "mean_states_per_eV_per_atom_in_ranges_from_the_fermi_level": {"−1.5 to 0 eV": 0.64, "−0.3 to 0 eV": 0.44, "0 to 0.3 eV": 0.39, "0 to 1.5 eV": 0.46}, "shares_at_the_fermi_level_percent": {"Sn 5p": 40, "Ca 3d": 28, "Rh 4d": 21, "Sn 5s": 2, "the rest": 9}, "states_at_the_fermi_level_per_eV_per_atom_of_its_element": {"Ca 3d": 0.3, "Rh 4d": 0.65, "Sn 5s": 0.025, "Sn 5p": 0.42}}, "ground_state": {"method": "r²SCAN", "program": "our DFT code", "energy_above_hull_meV_per_atom": 2, "magnetic_order": "none"}, "notes_on_the_results": {"notes": ["Within 1.5 eV of the Fermi level the density of states, per eV and atom and averaged over about 0.1 eV, is highest (1.04) at the lower end of that range. Within 1.5 eV of the Fermi level it is lowest (0.25) at +0.35 eV."]}, "run_times": {"this_property": ["Our DFT code, r²SCAN single point with density of states, 2 runs (14 atoms, 9×9×9 k-mesh, 16×16×16 k-mesh for the density of states): 4.3 to 4.7 min each on 16 vCPUs (AMD EPYC).", "Of these, the runs added for the analysis of the shells (methods run: r²SCAN) used 69 vCPU-minutes.", "Of these, the runs added for the analysis of the Fermi level (methods run: r²SCAN) used 74 vCPU-minutes.", "A calculation may also rest on runs that weren't added for it."]}}